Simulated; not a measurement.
{"formula": "Yb2Cd(BO3)2", "space_group": "C2/m", "property": "relaxed structure and formation energy", "method": {"name": "r²SCAN", "program": "our DFT code", "known_error": "On oxides and halides in our tests, it missed measured formation enthalpies by 0.07 eV per atom and volumes by 1% on average. Its competing phases and elements may have used any of our builds. Put on one zero, their energies agreed within 0.13 meV per atom in nine of ten, but about one magnetic run in fifty ended in another state."}, "notes": ["A learned potential took the relaxation's first steps, and DFT finished it. No distortion of lower symmetry was looked for, except any that an order of spins or orbitals brings, so the crystal may be unstable against one.", "The values with spin–orbit coupling rest on a further run, with no atom moved. All the others leave it out. In our tests on six compounds, our DFT code and VASP differed by 0.01 eV per atom on average in the coupling's effect on the formation energy.", "The hull is built from a list of measured and predicted phases of these elements, in the same method. Most of those were relaxed by a learned potential and then loosely by DFT, which in a few left the potential's cell as it was.", "A label such as O1 counts that element's sites, in the structure's order.", "The formation energy is relative to fcc Yb, hcp Cd, α-rhombohedral B and O₂ molecules.", "Our list of phases has no other structure of this formula, so none was compared.", "r²SCAN binds trivalent Yb too weakly, by about 0.6 eV for each Yb atom beyond its usual error, and divalent YbCl₂ by 0.4, in our tests against measurement."], "caution": "Some of these results are doubtful; see the notes after them.", "structure": {"cell": {"a": 9.01, "b": 5.136, "c": 6.191, "beta": 118.35}, "sites": [["Yb", "4i", 0.2054, 0, 0.6864], ["Cd", "2a", 0, 0, 0], ["B", "4i", 0.4632, 0, 0.2553], ["O", "4i", 0.2918, 0, 0.1299], ["O", "8j", 0.0564, 0.2702, 0.3195]], "relaxed_in": "r²SCAN", "before_relaxation": {"source": "a calculated one from the Open Quantum Materials Database", "space_group": "C2/m", "cell": {"a": 8.721, "b": 5.094, "c": 5.997, "beta": 117.18}, "sites": [["Yb", "4i", 0.2002, 0, 0.6816], ["Cd", "2a", 0, 0, 0], ["B", "4i", 0.4658, 0, 0.2589], ["O", "4i", 0.2919, 0, 0.1235], ["O", "8j", 0.0621, 0.2694, 0.3254]]}}, "values": {"formation_energy_eV_per_atom": -2.625, "energy_above_hull_meV_per_atom": 240, "cohesive_energy_eV_per_atom": 5.77, "band_gap_eV": 0.0, "states_at_fermi_level_per_eV_per_atom": null, "unenhanced_sommerfeld_coefficient_mJ_per_K2_per_mol_of_atoms": null, "density_g_per_cm3": 7.59, "volume_Å3_per_atom": 11.46, "magnetic_order": "none", "formation_energy_with_spin_orbit_eV_per_atom": -2.611, "band_gap_with_spin_orbit_eV": 0.0, "states_at_fermi_level_with_spin_orbit_per_eV_per_atom": null, "dimensions_of_bonding": 3, "is_polar": false, "nearest_neighbours_Å": {"B–O": 1.36, "Cd–O": 2.27, "Yb–O": 2.45}, "neighbours": {"Yb": "9 O at 2.45 to 2.80 Å", "Cd": "6 O (4 at 2.27 and 2 at 2.36 Å) [CdO₆ octahedron, angles 75 to 105°]", "B": "3 O (1 at 1.36 and 2 at 1.39 Å)", "O1": "1 B at 1.36 Å, 1 Cd at 2.36 Å and 3 Yb (1 at 2.47 and 2 at 2.80 Å)", "O2": "1 B at 1.39 Å, 1 Cd at 2.27 Å and 3 Yb (1 at 2.45, 1 at 2.47 and 1 at 2.72 Å)"}, "shortest_distances_of_other_pairs_Å": {"Yb–B": 2.83, "Yb–Cd": 3.26, "Yb–Yb": 3.3}, "lowest_mixture_of_other_formulas": [{"formula": "YbBO3", "space_group": "C2/c", "share_of_atoms": 0.909, "formation_energy_eV_per_atom": -3.151, "structure_is_by_analogy": true}, {"formula": "Cd", "share_of_atoms": 0.091}], "energy_above_that_mixture_meV_per_atom": 240}, "notes_on_the_results": {"notes": ["Through its 9 O, Yb shares faces with 1 Yb and 1 Cd, edges with 4 Yb, 3 Cd and 3 B, and corners with 6 Yb and 3 B. Through its 6 O, Cd shares faces with 2 Yb, edges with 6 Yb, and corners with 6 B. Through its 3 O, B shares edges with 3 Yb, and corners with 3 Yb and 3 Cd.", "No lower state came from starting with parallel spins.", "Any gap is under 0.05 eV, as the valence and conduction bands touch or nearly do. r²SCAN puts ytterbium's filled 4f states too high, which often closes a gap. In that functional the crystal's electrons nearly fill whole bands, so the real one may well be a semiconductor.", "No value is given for the states at the Fermi level or the Sommerfeld coefficient, since the states vary too steeply with energy there for an average to describe them."]}, "run_times": {"relaxation_and_ground_state": ["The learned potential PET-MAD, first guess at the structure, which DFT may not use (11 atoms): 8 s on 4 vCPUs (AMD EPYC).", "Our DFT code, r²SCAN single point, 2 runs (11 atoms): 13 s (245 k-points, light settings) and 23 s (72 k-points, spin-polarised) on 4 vCPUs (Intel Xeon).", "Our DFT code, r²SCAN single point, 3 runs (11 atoms): from 6 s (245 k-points, spin-polarised, light settings) to 9 s (720 k-points) on 16 vCPUs (Intel Xeon), summing to 21 s.", "Our DFT code, r²SCAN relaxation (11 atoms, 294 k-points, 8 steps): 17 s on 16 vCPUs (Intel Xeon).", "Our DFT code, r²SCAN single point with band energies (11 atoms, 384 k-points, bands at 482 k-points): 7 s on 16 vCPUs (AMD EPYC).", "Our DFT code, r²SCAN single point with density of states (11 atoms, 144 k-points, 1,152-point k-mesh for the density of states): 5 s on 16 vCPUs (AMD EPYC).", "Our DFT code, r²SCAN+SOC single point with density of states (11 atoms, 144 k-points, 1,152-point k-mesh for the density of states): 2.1 min on 16 vCPUs (Intel Xeon).", "Together these used 50 vCPU-minutes."]}}